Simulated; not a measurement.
{"formula": "Cs2CoCl4", "space_group": "Pnma", "property": "dielectric response", "method": {"name": "r²SCAN+U+rVV10 (U = 2.3 eV on Co) finite displacements for the vibrations and the Born charges, by forces and Berry phases, and HSE06 perturbation theory for the electronic permittivity, at 0 K, in its magnetic order", "program": "dft", "known_error": "In our tests of this method on magnetic insulators in which HSE06 gave a value, most of them with a U, the electronic permittivity was typically 5% from the measured one (12 crystals, whose mean errors reached 10%), and the static one typically 7% (15, many measured at room temperature, whose mean errors reached 21%)."}, "notes": ["Perturbation theory here doesn't take r²SCAN with spin, so the electronic permittivity is HSE06's, on the same structure.", "The indices and the reflectance, at normal incidence, hold well below the gap and above the vibrations, and the polarisability is by Clausius and Mossotti's relation. A single permittivity is a mean over directions, and the single index and the reflectance follow from the mean electronic permittivity. The principal indices are listed lowest first, and the birefringence is their spread.", "Tensors have x along a and y in the plane of a and b, and a Born tensor is that of the atom at its site's listed position, with a row for each direction of the field. An element's sites are numbered in the structure's order.", "The listed frequencies are harmonic, at Γ and transverse, with each degenerate set given once. Stability away from Γ wasn't calculated.", "The remaining notes are on the crystal's structure and ground state.", "In our tests on five chlorides and bromides, the gap in r²SCAN with a U was up to 1.5 eV too narrow.", "r²SCAN+U+rVV10 can choose the wrong magnetic order, or give one to a crystal that really has none."], "caution": "The crystal's structure or ground state is in some doubt; see the notes after the results.", "values": {"static_permittivity": 6.39, "electronic_permittivity": 2.65, "ionic_permittivity": 3.75, "refractive_index": 1.63, "principal_refractive_indices": [1.621, 1.627, 1.635], "birefringence": 0.014, "reflectance_below_the_gap": 0.057, "electronic_polarisability_Å3_per_formula_unit": 19.0, "static_permittivity_tensor": [[5.3, 0, 0], [0, 6.85, 0], [0, 0, 7.03]], "electronic_permittivity_tensor": [[2.67, 0, 0], [0, 2.65, 0], [0, 0, 2.63]], "born_charges_e": [{"site": "Cs1", "mean": 1.33, "tensor": [[1.37, 0, 0.02], [0, 1.29, 0], [0.01, 0, 1.35]]}, {"site": "Cs2", "mean": 1.3, "tensor": [[1.38, 0, 0], [0, 1.29, 0], [0.01, 0, 1.25]]}, {"site": "Co", "mean": 1.69, "tensor": [[1.74, 0, 0.08], [0, 1.71, 0], [0.1, 0, 1.62]]}, {"site": "Cl1", "mean": -1.08, "tensor": [[-0.92, 0, -0.2], [0, -0.87, 0], [-0.21, 0, -1.47]]}, {"site": "Cl2", "mean": -1.08, "tensor": [[-1.54, 0, -0.04], [0, -0.82, 0], [-0.04, 0, -0.88]]}, {"site": "Cl3", "mean": -1.08, "tensor": [[-1.01, -0.15, 0.13], [-0.2, -1.3, 0.27], [0.09, 0.26, -0.93]]}], "infrared_active_frequencies_cm-1": [29, 32, 33, 39, 51, 51, 59, 68, 70, 72, 77, 80, 84, 85, 92, 93, 109, 113, 119, 126, 130, 133, 143, 143, 284, 286, 317, 317, 320, 321, 332], "permittivity_that_each_adds": [0.3, 0.11, 0.48, 0.44, 0.0, 0.02, 0.13, 0.61, 0.23, 0.09, 0.08, 0.07, 0.04, 0.0, 0.22, 0.21, 0.02, 0.01, 0.0, 0.1, 0.11, 0.03, 0.16, 0.0, 0.01, 0.0, 0.09, 0.09, 0.1, 0.0, 0.0], "other_optical_frequencies_cm-1": [24, 26, 29, 29, 31, 35, 40, 41, 42, 44, 48, 49, 50, 52, 53, 54, 60, 62, 63, 64, 74, 75, 76, 79, 79, 82, 84, 88, 94, 107, 111, 115, 117, 118, 129, 130, 131, 132, 133, 145, 147, 284, 285, 312, 317, 319, 320, 320, 320, 325], "highest_polar_longitudinal_frequency_cm-1": 338}, "measured": ["Measured: refractive index 1.585 (powder, at 589 nm, middle principal value, grain immersion in white light).", "Measured: refractive index 1.575 (powder, at 589 nm, least principal value, grain immersion in white light).", "Measured: refractive index 1.596 (powder, at 589 nm, greatest principal value, grain immersion in white light)."], "structure": {"cell": {"a": 9.738, "b": 7.272, "c": 12.699}, "sites": [["Cs", "4c", 0.0234, 0.25, 0.17], ["Cs", "4c", 0.3603, 0.25, 0.8987], ["Co", "4c", 0.2635, 0.25, 0.5784], ["Cl", "4c", 0.1869, 0.25, 0.4098], ["Cl", "4c", 0.4949, 0.25, 0.6042], ["Cl", "8d", 0.172, -0.0035, 0.6535]], "relaxed_in": "r²SCAN+U+rVV10 (U = 2.3 eV on Co)", "starting_structure": "a calculated one from the Materials Project"}, "ground_state": {"method": "r²SCAN+U+rVV10", "program": "dft", "energy_above_hull_meV_per_atom": 0, "magnetic_order": "antiferromagnetic", "kind_of_order_is_decided_in_this_method": false}, "notes_on_the_results": {"notes": ["Of the 3.75 that the ions add to the mean permittivity, 0.61 comes from the vibration at 68 cm⁻¹ (kinetic energy 61% Cl and 29% Cs), 0.48 from that at 33 cm⁻¹ (77% Cl and 20% Cs) and 0.44 from that at 39 cm⁻¹ (81% Cs and 14% Cl). The lowest vibration that adds 0.1 or more is at 29 cm⁻¹ (63% Cs, 26% Cl and 11% Co), and adds 0.30. The polar vibrations' mean frequency, weighted by what each adds and taken over inverse squares, is 50 cm⁻¹.", "The lowest optical vibration's kinetic energy is 64% Cs and 30% Cl, and the highest one's 61% Cl and 39% Co.", "The structure's symmetry forbids piezoelectricity.", "For comparison, the crystal was relaxed again and calculated wholly in PBEsol, with a U of 3.32 eV on Co, without dispersion forces. Its volume there is 0.7% larger. Its gap on the k-mesh is then 2.95 eV. That gives a mean electronic permittivity of 2.86 and a static one of 8.76, with the lowest vibration at 20 cm⁻¹. That relaxation, and any run in PBEsol with phonons or Berry phases, count in this record's times, but not in its values.", "The remaining notes are on the crystal's structure and ground state.", "The magnetic order is undecided, since the lowest states are too close to rank with confidence.", "The gap depends on the order: in r²SCAN+U+rVV10 and on the same k-points, another state, with a net moment of 1.5 μB per formula unit, has a gap that is 0.06 eV narrower."]}, "run_times": {"this_property": ["r²SCAN+U+rVV10 finite-difference Γ-point phonons with their ground state (28 atoms, 12 k-points, spin-polarised): 33 min on 16 vCPUs (Intel Xeon).", "r²SCAN+U+rVV10 single point with Berry-phase polarisation, 27 runs (28 atoms, 24 k-points, spin-polarised): 23 to 46 s each on 16 vCPUs, summing to 15 min.", "HSE06 single point (28 atoms, 4 k-points, spin-polarised): 8.0 min on 16 vCPUs (AMD EPYC).", "HSE06 DFPT permittivity and Born charges with their ground state (28 atoms, 4 k-points, further k-points of its own for the field's response, spin-polarised): 9.6 min on 32 vCPUs (Intel Xeon).", "PBEsol+U single point, 2 runs (28 atoms, 12 k-points, spin-polarised): 35 to 43 s each on 4 vCPUs (AMD EPYC).", "PBEsol+U single point (28 atoms, 54 k-points, spin-polarised): 35 s on 16 vCPUs (AMD EPYC).", "PBEsol+U search for the lowest filling of the orbitals (28 atoms, 4 k-points, spin-polarised, light settings): 97 s on 4 vCPUs (AMD EPYC).", "PBEsol+U relaxation (28 atoms, 12 k-points, spin-polarised, 5 steps): 30 s on 16 vCPUs (AMD EPYC).", "PBEsol+U single point with band energies, 2 runs (28 atoms, 54 k-points, spin-polarised): 66 s (bands at 19 k-points) and 1.7 min (bands at 48 k-points) on 16 vCPUs (AMD EPYC).", "PBEsol+U DFPT Γ-point phonons, permittivity and Born charges with their ground state (28 atoms, 24 k-points, further k-points of its own for the field's response, spin-polarised): 7.4 min on 16 vCPUs (AMD EPYC).", "Together these used 23 vCPU-hours."]}}